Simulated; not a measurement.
{"title": "On bare MgO(100), AlCl₃ converts the oxide: one Mg atom leaves with Cl ligands, and the rest of the reagent stays", "sort": "conversion", "process": "A model of a step in thermal atomic layer etching. Materials and reagents are varied systematically, so this pair needn't be a known or workable etch.", "surface": "bare MgO(100). The reacting atom is one of the top Mg atoms, chosen for its low coordination. It starts with 5 O as neighbours.", "notation": "Each energy is that of its equation's right side less the left, so it's negative where energy is released. What isn't in square brackets is a gas.", "series": [{"series": "On oxides, AlCl₃ converts the oxide: a metal atom leaves with Cl ligands, and the rest of the reagent stays", "what_changes": "the surface", "here": "bare MgO(100)"}, {"series": "On the (100) face of a rock-salt oxide, AlCl₃ converts the oxide: a metal atom leaves with Cl ligands, and the rest of the reagent stays", "what_changes": "the compound", "here": "MgO"}, {"series": "On bare MgO(100), a reagent converts the oxide: one Mg atom leaves with Cl ligands, and the rest of the reagent stays", "what_changes": "the reagent", "here": "AlCl₃"}, {"series": "On bare MgO(100), MCl₃ converts the oxide: one Mg atom leaves with Cl ligands, and the rest of the reagent stays", "what_changes": "the central atom M", "here": "Al"}], "method": {"slab": "The slab was cut from the bulk crystal, with 3 planes, of which the lowest is held. Its back is bare and relaxed. For this record DFT relaxed all but the 32 held atoms of the slab's 96 (Mg₄₈O₄₈), in a periodic cell of 11.87 by 11.87 Å at 90° (1.41 nm²) that is 25 Å high.", "dft": "Plane-wave PAW DFT in our DFT code, with a cutoff of 570 eV (around which the plane waves fade out), the Γ point alone, Gaussian smearing of 0.02 eV and a dipole correction. Each gas is one molecule in a box, at the same cutoff. Structures were converged on r²SCAN+rVV10's own forces, to 0.03 eV/Å unless a doubt says otherwise, by our optimiser, in which a learned potential only chooses the next point. Each energy is then a single point with a search for lower electronic states, magnetic ones included. The values in HSE06-D3(BJ), rev-vdW-DF2, RPBE and ωB97M-V are such single points on r²SCAN+rVV10's structures, and not those methods' own minima or saddles. RPBE has no dispersion term, so can put a state that dispersion binds, as it does a large adsorbed molecule, far too high.", "search": "Each changed surface was searched with the potential PET-MAD-S 1.6, learned from r²SCAN without spin, with D3(BJ) added, in 432 relaxations from random starts, short hot dynamics, ligands placed anew and hops of anions. Only forms in which every ligand is whole and bonded to some metal atom or the new centre, and no other metal atom has moved by over 1.6 Å, were counted. Those counts include a deeper search, from new starts and with more moves of anions, for the surface with 1 Al in place of its Mg atom, and 1 Cl adsorbed. Molecules' shapes and spins were searched with the learned potential OrbMol-v2. DFT relaxed the lowest one or few of each, and its own lowest is given. A lower form may exist."}, "known_errors": ["This sort of step hasn't been checked against measurements on surfaces.", "A search with twice the effort and another seed led DFT to a form of one of the changed surfaces over 0.1 eV lower in 11 of 46 repeated cases (by up to 1.33 eV). Those repeats were made without any deeper search. On halides, slabs with 1.5 to 2.1 times the atoms changed 12 cases' energies by 0.076 eV on average (2.1% of their mean size), and by at most 0.22. VASP, on the same structures and where it found the same total moments, changed 26 cases' energies by 0.035 eV on average (1.3% of their mean size), and by at most 0.18. A finer k-mesh changed 24 cases' energies by 0.007 eV on average (0.2% of their mean size), and by at most 0.08.", "With two or more ligands on the atom, one search alone can miss a far lower form. ", "Molecules and crystals passed our check of the changes between like cases, against measured or tabulated enthalpies, which include the vibrations that these energies lack. r²SCAN+rVV10's mean errors, with their shares of the enthalpies' mean size, were 0.17 eV (5%) for 19 sublimations of halides, 0.10 eV (9%) for 13 gaseous dimers and adducts, 0.31 eV (33%) for 9 gas reactions that each exchange two to four F for Cl (half of it from InF₃ alone) and 0.33 eV (35%) for 4 reactions that form gaseous acetylacetonates. In the first two groups its values mostly lie above the enthalpies. On r²SCAN+rVV10's structures the four shares were 4, 8, 50 and 52% in HSE06-D3(BJ); 11, 10, 39 and 46% in rev-vdW-DF2; 43, 42, 41 and 53% in RPBE; 4, 5, 35 and 24% in ωB97M-V.", "Energies are electronic ones, extrapolated to no smearing, with no zero-point, thermal or entropy terms and no spin–orbit coupling. They hold for this slab and coverage, and the slab's size wasn't varied for this case.", "These are differences between minima. No barrier was calculated, nor any decomposition of the ligands, and each gas is the one written molecule, though some would condense or form larger ones.", "A conversion counts from the free reagent and the bare surface, so it includes the binding of all that stays. The merely adsorbed reagent may lie far lower, so a negative value doesn't show that the oxide is etched."], "values": [{"quantity": "energy of the conversion", "definition": "[the starting surface] + AlCl₃ → [the surface with 1 Al in place of its Mg atom, and 1 Cl adsorbed] + MgCl₂", "eV": {"r²SCAN+rVV10": -0.61, "HSE06-D3(BJ)": -0.68, "rev-vdW-DF2": -0.59, "RPBE": -0.44, "ωB97M-V": -0.74}, "agreement": "The 4 methods with dispersion agree on the sign, and span 0.15 eV, or 25% of r²SCAN+rVV10's value. RPBE, without dispersion, has the same sign as r²SCAN+rVV10."}], "states": {"about": "All of these are r²SCAN+rVV10's, unless a key names another method. An atom's number is its place in the cell, and a bonded neighbour is any atom within about 1.3 times the sum of the covalent radii. A slab's gap and edges are those of the whole thin slab at its k-points, surface states and underside included, so they aren't the material's own. Where a molecule has no bound empty level, its LUMO is a state of its box. The dipole is the whole cell's, and is positive where its positive end is on top. Numbers differ from state to state. Positions are those of the reacting atom, its ligands and their bonded neighbours, or of the atoms around a vacancy, with the vacuum along +z.", "each": [{"state": "the starting surface", "formula": "Mg₄₈O₄₈", "bonded_neighbours_Å": {"Mg74": "O58 2.08, O90 2.10, O89 2.10, O85 2.10, O86 2.10"}, "bonds_that_tie_it_to_the_surface_Å": {"Mg74": [2.08, 2.1, 2.1, 2.1, 2.1]}, "bader_charges_e": {"Mg74": 1.74}, "gap_eV": {"r²SCAN+rVV10": 4.09, "HSE06-D3(BJ)": 4.89}, "band_edges_from_the_vacuum_eV": {"r²SCAN+rVV10": {"highest_filled": -5.45, "lowest_empty": -1.36}, "HSE06-D3(BJ)": {"highest_filled": -6.1, "lowest_empty": -1.22}}, "dipole_e_Å": 0.0, "positions_Å": "O58 5.91 2.96 8.12; Mg74 5.91 2.96 10.20; O85 4.43 1.48 10.24; O86 4.43 4.44 10.24; O89 7.40 1.48 10.24; O90 7.40 4.44 10.24"}, {"state": "AlCl₃", "formula": "AlCl₃", "bonded_neighbours_Å": {"Al1": "Cl3 2.07, Cl2 2.07, Cl4 2.07"}, "bader_charges_e": {"Al1": 2.44, "Cl4": -0.81}}, {"state": "the surface with 1 Al in place of its Mg atom, and 1 Cl adsorbed", "formula": "AlMg₄₇O₄₈Cl", "other_starts_relaxed_by_dft_lie_higher_by_eV": [0.16, 0.16, 0.23], "bonded_neighbours_Å": {"Al96": "O85 1.99, O84 2.00, O88 2.00, O89 2.00, O58 2.11, Cl97 2.27"}, "bonds_that_tie_it_to_the_surface_Å": {"Al96": [1.99, 2.0, 2.0, 2.0, 2.11]}, "ligands'_bonds_to_metal_atoms_Å": ["Cl: Cl97–Al96 2.27"], "bader_charges_e": {"Al96": 2.56, "Cl97": -0.88}, "gap_eV": {"r²SCAN+rVV10": 3.89, "HSE06-D3(BJ)": 4.6}, "band_edges_from_the_vacuum_eV": {"r²SCAN+rVV10": {"highest_filled": -6.08, "lowest_empty": -2.19}, "HSE06-D3(BJ)": {"highest_filled": -6.68, "lowest_empty": -2.08}}, "dipole_e_Å": -0.72, "positions_Å": "O58 5.91 2.96 8.18; O84 4.51 1.55 10.16; O85 4.51 4.37 10.16; O88 7.32 1.55 10.16; O89 7.32 4.37 10.16; Al96 5.91 2.96 10.30; Cl97 5.91 2.96 12.57"}, {"state": "MgCl₂", "formula": "MgCl₂", "bonded_neighbours_Å": {"Mg1": "Cl3 2.17, Cl2 2.17"}, "bader_charges_e": {"Mg1": 1.7, "Cl2": -0.85, "Cl3": -0.85}, "homo_lumo_gap_eV": {"r²SCAN+rVV10": 5.94, "HSE06-D3(BJ)": 6.44}, "positions_Å": "Mg1 8.50 8.00 8.00; Cl2 10.53 7.66 8.71; Cl3 6.48 8.34 7.29"}]}, "run_times": ["r²SCAN+rVV10 relaxation in our DFT code, with the learned potential PET-MAD choosing the steps, 5 runs (96 to 97 atoms): 31 to 96 s each on 16 vCPUs (AMD EPYC, Intel Xeon).", "r²SCAN+rVV10 single point in our DFT code, with a search for lower electronic states, 5 runs (96 to 97 atoms): 42 to 117 s each on 16 vCPUs (AMD EPYC).", "search for low forms with the learned potential PET-MAD and D3(BJ), 4 runs (97 atoms): 727 to 1,869 s each on 16 vCPUs (AMD EPYC).", "search for low forms with the learned potential PET-MAD and D3(BJ) (96 atoms): 1,757 s on 32 vCPUs (AMD EPYC).", "rev-vdW-DF2 single point in our DFT code, with a search for lower electronic states, 2 runs (96 to 97 atoms): 24 to 51 s each on 16 vCPUs (AMD EPYC).", "RPBE single point in our DFT code, with a search for lower electronic states, 2 runs (96 to 97 atoms): 19 to 23 s each on 16 vCPUs (AMD EPYC).", "HSE06-D3(BJ) single point in our DFT code, with a search for lower electronic states (96 atoms): 13 s on one H100.", "ωB97M-V single point in our DFT code, with a search for lower electronic states, 2 runs (96 to 97 atoms): 21 to 25 s each on one H200.", "search for a molecule's low forms with the learned potential OrbMol-v2, 2 runs (3 to 4 atoms): 8 to 10 s each on 8 vCPUs (AMD EPYC).", "r²SCAN+rVV10 relaxation of a molecule in our DFT code, with the learned potential OrbMol-v2 choosing the steps, 2 runs (3 to 4 atoms): 14 to 15 s each on 16 vCPUs (AMD EPYC).", "r²SCAN+rVV10 single point of a molecule in our DFT code, with a search for lower electronic states, 2 runs (3 to 4 atoms): 30 to 36 s each on 8 vCPUs (AMD EPYC).", "rev-vdW-DF2 single point of a molecule in our DFT code, with a search for lower electronic states, 2 runs (3 to 4 atoms): 22 to 24 s each on 8 vCPUs (AMD EPYC).", "RPBE single point of a molecule in our DFT code, with a search for lower electronic states, 2 runs (3 to 4 atoms): 10 to 12 s each on 8 vCPUs (AMD EPYC).", "HSE06-D3(BJ) single point of a molecule in our DFT code, with a search for lower electronic states, 2 runs (3 to 4 atoms): 23 to 25 s each on 8 vCPUs (AMD EPYC).", "ωB97M-V single point of a molecule in our DFT code, with a search for lower electronic states, 2 runs (3 to 4 atoms): 52 to 54 s each on 8 vCPUs (AMD EPYC).", "HSE06-D3(BJ) single point in our DFT code, with a search for lower electronic states (97 atoms): 13 s on one H200."]}